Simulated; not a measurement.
{"formula": "C6H13Cl2NO5", "space_group": "P2_1", "property": "effective masses", "method": {"name": "r²SCAN+rVV10 without spin–orbit coupling or phonons, as the bare bands' conductivity masses, averaged over each edge's carriers at 300 K", "program": "The DFT code and BoltzTraP2 26.3.1"}, "notes": ["A carrier's mass is the harmonic mean over directions.", "The distance to the next band is the least at one k-point, among the states within 0.1 eV of the edge.", "A density-of-states mass gives the effective density of states at 300 K, and can lie under the conductivity mass where a band isn't parabolic.", "Values are capped at 50 mₑ. A heavier mass is only rough, and the interpolation's noise can make it far too light.", "Coordinates of k are in the reciprocal axes of the conventional cell.", "The remaining notes are on the crystal's structure and ground state.", "In a crystal of molecules, the gap in r²SCAN+rVV10 was typically 35 to 45% narrower than by G₀W₀ in our tests."], "caution": "Some of these results are doubtful; see the notes after them.", "values": {"electron_mass_mₑ": 11, "electron_masses_by_direction_mₑ": {"along b": 4.6, "at 14° from a": 24, "at 14° from the normal to the ab plane": 43}, "electron_density_of_states_mass_mₑ": 7.5, "effective_density_of_conduction_states_at_300_K_per_cm3": 5.1e+20, "conduction_bottom_at": "zone-boundary point k = (0.5, 0, 0)", "distance_to_the_next_conduction_band_eV": 0.06, "hole_mass_mₑ": "over 50", "hole_masses_by_direction_mₑ": {"along b": 45, "at 3° from a": "over 50", "at 3° from the normal to the ab plane": "over 50"}, "hole_density_of_states_mass_mₑ": 28, "effective_density_of_valence_states_at_300_K_per_cm3": 3.8e+21, "valence_top_at": "Γ", "distance_to_the_next_valence_band_eV": 0.0}, "structure": {"cell": {"a": 8.519, "b": 6.073, "c": 9.594, "beta": 96.62}, "sites": [["C", "2a", 0.0879, 0, 0.3563], ["C", "2a", 0.193, 0.3649, 0.2833], ["C", "2a", 0.2273, 0.1599, 0.3742], ["C", "2a", 0.3002, 0.6917, 0.9305], ["C", "2a", 0.331, 0.8536, 0.8129], ["C", "2a", 0.3778, 0.0474, 0.3378], ["H", "2a", 0.0524, 0.9764, 0.244], ["H", "2a", 0.0788, 0.4351, 0.3011], ["H", "2a", 0.1057, 0.6786, 0.634], ["H", "2a", 0.1242, 0.8404, 0.4014], ["H", "2a", 0.1695, 0.3414, 0.5474], ["H", "2a", 0.1858, 0.3162, 0.1729], ["H", "2a", 0.2537, 0.0935, 0.5914], ["H", "2a", 0.3651, 0.3038, 0.544], ["H", "2a", 0.3557, 0.9789, 0.2316], ["H", "2a", 0.4017, 0.5, 0.2636], ["H", "2a", 0.3726, 0.7468, 0.4096], ["H", "2a", 0.3955, 0.694, 1.016], ["H", "2a", 0.4721, 0.1692, 0.3395], ["O", "2a", 0.0409, 0.5723, 0.5739], ["O", "2a", 0.2294, 0.8694, 0.7076], ["O", "2a", 0.3091, 0.5299, 0.3141], ["O", "2a", 0.4306, 0.8829, 0.4373], ["O", "2a", 0.4578, 0.9569, 0.8356], ["N", "2a", 0.255, 0.2292, 0.5248], ["Cl", "2a", 0.122, 0.765, 0.9997], ["Cl", "2a", 0.2915, 0.4156, 0.8651]], "relaxed_in": "r²SCAN+rVV10", "starting_structure": "a measured one from the Crystallography Open Database"}, "ground_state": {"method": "r²SCAN+rVV10", "program": "dft", "energy_above_hull_meV_per_atom": 214, "magnetic_order": "none"}, "notes_on_the_results": {"notes": ["Holes, whose edge lies at Γ: 44.9 mₑ along b, 69 at 3° from a and 370 at 3° from the normal to the ab plane, with a harmonic mean of 76. Their density-of-states mass, with all bands and valleys, is 28.2 mₑ. At the edge's own wavevector, the next band lies 0.03 eV lower. Among the states within 0.1 eV of the edge, that vertical distance falls to zero.", "HSE06 puts the valence top near k = (0.5, 0.33, 0), so the holes' masses may differ from these.", "The remaining notes are on the crystal's structure and ground state.", "Its volume ends 5% smaller than in the measured structure from which it began. The calculation leaves out thermal and zero-point expansion."], "on_the_method": {"known_error": "We have no test on crystals of molecules or on bands as narrow as its electrons' and holes', whose masses depend strongly on the functional, and whose real carriers often hop as small polarons."}}, "run_times": {"this_property": ["r²SCAN+rVV10 single point with band energies, 5 runs (54 atoms, 24 k-points): from 23 s (bands at 39 k-points) to 2.0 min (bands at 320 k-points) on 16 vCPUs, summing to 5.5 min.", "BoltzTraP2, band interpolation and Boltzmann transport (54 atoms, 12 bands, 374 irreducible k-points): 5 s on 4 vCPUs (AMD EPYC).", "Together these used 88 vCPU-minutes."]}}